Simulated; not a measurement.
{"formula": "PdSnTe", "space_group": "Pca2_1", "property": "Mössbauer parameters", "of": {"nucleus": "119Sn"}, "method": {"name": "r²SCAN", "program": "dft", "known_error": "In our tests its isomer shifts missed 27 measured ones by 0.12 mm/s on average, and its splittings were typically a quarter off, and too large for tin(II)."}, "notes": ["The parameters are for atoms at rest. Velocities are for the γ ray of 23.87 keV. The splitting has the sign of eQVzz, for the excited level's tabulated quadrupole moment Q of −132 mb (Stone, IAEA, INDC(NDS)-0833, 2021).", "The isomer shift is against CaSnO₃ or SnO₂, from the density at the nucleus by a straight line that is fitted to the measured shifts of 27 sites. How well it ranks similar crystals hasn't been tested.", "Spin–orbit coupling is left out, which can move the gradients at and beside Sn and Te. In our tests it moved some heavy elements' by next to nothing, and Bi's in Bi₂Se₃ by over half."], "values": {"sites": {"Sn": {"isomer_shift_mm_per_s": 2.29, "quadrupole_splitting_mm_per_s": -1.2, "Vzz_1e21_V_per_m2": 14.1, "asymmetry": 0.41, "Vzz_axis": "towards a neighbouring Te"}}}, "structure": {"cell": {"a": 6.568, "b": 6.582, "c": 6.558}, "sites": [["Pd", "4a", 0.0048, 0.2461, 0], ["Sn", "4a", 0.1276, 0.1202, 0.3708], ["Te", "4a", 0.1281, 0.6293, 0.1264]], "relaxed_in": "r²SCAN", "starting_structure": "a calculated one from the Alexandria database"}, "ground_state": {"method": "r²SCAN", "program": "dft", "energy_above_hull_meV_per_atom": 20, "magnetic_order": "none"}, "notes_on_the_results": {"notes": ["By Löwdin's projections, Sn's valence shell holds 1.57 s and 2.36 p electrons, of which the p orbital along the axis of Vzz holds 0.67 electrons, and the two across it 0.85 each on average. These counts move charge from anions to cations, so they compare only between sites with like neighbours, and to about 0.03 electron. In our tests an imbalance of under 0.2 electron followed the gradient poorly. In a few test crystals an s electron was worth about +3.6 mm/s of shift, and a p electron −0.4.", "The remaining notes are on the crystal's structure and ground state.", "The crystal lies 20 meV per atom above another structure of this formula, one from the Materials Project in space group Pbca."]}, "run_times": {"this_property": ["r²SCAN single point with electric field gradients, 2 runs (12 atoms): 19 s (320 k-points) and 42 s (686 k-points) on 16 vCPUs.", "r²SCAN single point (12 atoms, 320 k-points): 24 s on 16 vCPUs (AMD EPYC).", "Together these used 23 vCPU-minutes."]}}